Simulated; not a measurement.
{"formula": "Cs2Rb2CdSb2", "space_group": "R-3m", "property": "spin–orbit splittings at the band edges", "method": {"name": "r²SCAN with spin–orbit coupling", "program": "dft", "known_error": "In our tests on 11 semiconductors with no atom heavier than tellurium, r²SCAN's split-off energies were typically 5% under the measured ones (in Carrier and Wei, arXiv:cond-mat/0403409), while its gaps are usually too narrow, and its spin splittings have had only one test against measurement (Sakano et al., arXiv:1205.3005)."}, "notes": ["The bands, and so the gap, were made self-consistent with spin–orbit coupling, with no atom moved.", "The crystal has an inversion, which with time reversal keeps every level twofold, so no band's spins are split.", "Coordinates of k are in the reciprocal axes of the conventional cell.", "The remaining notes are on the crystal's structure and ground state.", "Without spin–orbit coupling, a narrow gap in r²SCAN+rVV10 of a compound of Sb, Te, Hg or Tl can be too wide as well as too narrow."], "structure": {"cell": {"a": 6.315, "c": 31.448}, "sites": [["Cs", "6c", 0, 0, 0.206], ["Rb", "6c", 0, 0, 0.381], ["Cd", "3a", 0, 0, 0], ["Sb", "6c", 0, 0, 0.0842]], "relaxed_in": "r²SCAN+rVV10", "starting_structure": "a calculated one from the Open Quantum Materials Database"}, "values": {"r²SCAN_gap_without_the_coupling_eV": 1.05, "r²SCAN_gap_with_the_coupling_eV": 1.03, "valence_top_at": "zone-boundary point k = (0.5, 0, 0.5)", "conduction_bottom_at": "Γ", "valence_spin_splitting_meV": 0, "valence_spin_splitting_coefficient_α_eV_Å": 0, "conduction_spin_splitting_meV": 0, "conduction_spin_splitting_coefficient_α_eV_Å": 0}, "ground_state": {"method": "r²SCAN+rVV10", "program": "dft", "energy_above_hull_meV_per_atom": 7, "magnetic_order": "none"}, "notes_on_the_results": {"notes": ["Without the coupling, neither edge is a threefold level that lies clear of the other bands, so no split-off energy is given."]}, "run_times": {"this_property": ["r²SCAN single point, 2 runs (7 atoms): 13 s (32 k-points) and 15 s (108 k-points) on 4 vCPUs (Intel Xeon).", "r²SCAN single point with band energies, 2 runs (7 atoms, 32 k-points): 14 s (bands at 40 k-points) and 14 s (bands at 19 k-points) on 4 vCPUs.", "r²SCAN+SOC single point with band energies (7 atoms, 32 k-points, with a search for the band edges over many further k-points): 9 s on 16 vCPUs (Intel Xeon).", "Together these used 6.1 vCPU-minutes."]}}